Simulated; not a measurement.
{"step": "Ru(tmm)(CO)* → Ru(CO)* + tmm*", "abbreviations": {"tmm": "trimethylenemethane, C4H6"}, "face": "CsCl-type RuSi(110)", "about": "Part of a network of reactions for the thermal atomic layer deposition of RuSi on itself. The slab was cut from the crystal at rev-vdW-DF2's lattice (a = 2.931 Å), and is 6.3 Å thick, with its lowest 50% of atoms held and Ru and Si outermost. In rev-vdW-DF2 it had the lowest surface energy of 8 endings of 5 low-index faces that aren't polar, each in its smallest cell, at chemical potentials midway between those of the film's equilibria with its two neighbouring solids. In rev-vdW-DF2's tests of this slab with Cl, CO and an adatom, a finer k-mesh than the energies' moved an energy of adsorption by up to 0.03 eV (1.5%), a wider cell (where the site was the same) by 0.02 eV (1.1%), and more held layers by 0.04 eV (2.2%), where the percentages are of those energies' mean size. The film is taken to be this form of the crystal, though it may grow in another, or be amorphous.", "method": "Plane-wave PAW DFT in our DFT code. rev-vdW-DF2 made the structures and vibrations, from starts that learned potentials proposed, and r²SCAN+rVV10, optB88-vdW and RPBE are single points on those structures. optB88-vdW is close kin to rev-vdW-DF2, so their agreement shows little, and RPBE has no dispersion, so it binds large fragments too weakly. A star marks what is adsorbed. Each fragment is alone in its cell on a clean face, where a film that grows is crowded and rough. Energies are electronic, with no zero-point energy unless they say so. The slab is Ru32Si32, with its lowest 32 atoms held, in a cell of 0.97 nm² by 25 Å, with a dipole correction. Its k-mesh is 2×2 shifted for structures and 3×3 for energies, which are extrapolated from a Gaussian smearing of 0.2 eV. Each energy had a search for lower electronic states. rev-vdW-DF2's also tested for a magnet, and the other methods have spin only where it found one. Wavenumbers are with the slab held still, so by the reduced mass the stretch of a bond to one of its atoms is too low, by up to about half where that atom is much the lighter. Reactants and products are each at their lowest found, and apart, from runs that aren't among those timed here. Atoms count as bonded within 1.22 times the sum of their covalent radii plus 0.1 Å, and hollows of different stacking aren't told apart.", "search": "The learned potential PET-MAD began 32 scans, and refined the lowest, which it also tried at 24 other places. Another learned potential climbed from 32 copies of the lowest tops. DFT tried 2 of the lowest paths, and a lower one may exist. Moves between sites and conformers are taken to be faster than the step. One calculator jumped between all these structures, which is the likely cause of any warning on its trajectory's energy.", "known_errors": ["Against 15 barriers of small molecules on Ru, Rh, Ir and NiAl, derived from measurements (three are those of functionals that match molecular beams, one of them RPBE), the mean absolute error was 0.41 eV (46% of the mean size) in rev-vdW-DF2, 0.50 (55%) in r²SCAN+rVV10, 0.35 (39%) in optB88-vdW and 0.16 (18%) in RPBE. On average rev-vdW-DF2 put the 7 from the gas 0.56 eV (77%) too low, the 5 splittings on the surface 0.29 eV (31%) too low and the 3 recombinations 0.28 eV (22%) too high. In rev-vdW-DF2, 29 differences between them of over 0.2 eV (0.87 on average) were 58% off, and 86% had the right sign. So rev-vdW-DF2 missed our pass mark (0.2 eV and 25%, with differences under 50% off and 85% right in sign). RPBE met it. Trends between faces are barely tested. No measured case had a halogen, a precursor or a large ligand, or was on Mo or a silicide.", "In all 26 whole reactions that were checked against tabulated enthalpies (of metal halides, carbonyls and RuO₄), all four methods put the way from the gaseous precursor to the film too far uphill, by a mean 1.6 to 1.9 eV a molecule (47% to 57% of the mean size). Their spread doesn't show this error, and how it's shared among the steps is unknown.", "A random 162 steps were searched again on PET-MAD alone, about three times as hard and from another seed. In rev-vdW-DF2 its top was over 0.1 eV lower (about 14% of a typical barrier) in 24, and that much higher in 11. Only 10 of the lower ones were converged saddles that lead to the products, and those were at most 0.5 eV lower.", "As a test of the program alone, VASP made r²SCAN+rVV10 single points on the same structures for 1099 steps of smaller fragments without spin. Its barriers differed from our DFT code's by a mean 0.004 eV (0.6% of their mean size), and by at most 0.03."], "outcome": "The top is a saddle that was converged on DFT's forces, with a negative curvature along its mode. DFT relaxations from its two sides gave the structures before and after it. Those could stop at 0.05 eV/Å, so either may be a shelf and no true minimum. It's the highest point of a path of several stages, not all of which DFT followed.", "top_above_the_reactants_eV": {"rev-vdW-DF2": 1.8, "r²SCAN+rVV10": 1.93, "optB88-vdW": 1.8, "RPBE": 1.95, "range": "0.15 eV, 8% of their mean size (0.13 eV without RPBE)"}, "reaction_energy_eV": {"rev-vdW-DF2": 0.93, "r²SCAN+rVV10": 1.0, "optB88-vdW": 0.78, "RPBE": 0.78, "range": "0.22 eV, 25% of their mean size (0.22 eV without RPBE)", "signs": "agree"}, "rates": {"about": "By transition-state theory, at kT/h over the highest in free energy of the top and the two sides, with no tunnelling, diffusion or count of equivalent paths. Where two fragments meet, a constant is per site, and is to be multiplied by both coverages. The adsorbate's atoms vibrate harmonically on a rigid slab, with imaginary modes and those under 50 cm⁻¹ raised to that, which understates the entropy of what is loosely bound.", "°C": [200, 300, 400], "forward": {"rev-vdW-DF2_zero_point_change_to_the_top_eV": -0.06, "rev-vdW-DF2_prefactor_over_the_top_at_300_°C_per_s": "7.0e+12", "log10_rate_constant_per_s": {"rev-vdW-DF2": [-5.7, -2.4, -0.1], "r²SCAN+rVV10": [-7.2, -3.6, -1.1], "optB88-vdW": [-5.7, -2.4, -0.1], "RPBE": [-7.4, -3.8, -1.3], "range": [1.7, 1.4, 1.2], "range_without_RPBE": [1.5, 1.2, 1.0]}}, "backward": {"rev-vdW-DF2_zero_point_change_to_the_top_eV": -0.08, "rev-vdW-DF2_prefactor_over_the_top_at_300_°C_per_s": "2.2e+12", "log10_rate_constant_per_s": {"rev-vdW-DF2": [3.9, 5.4, 6.5], "r²SCAN+rVV10": [3.1, 4.8, 6.0], "optB88-vdW": [2.3, 4.1, 5.4], "RPBE": [0.6, 2.7, 4.2], "range": [3.3, 2.7, 2.3], "range_without_RPBE": [1.6, 1.3, 1.1]}}}, "in_rev-vdW-DF2": {"apart": {"Ru(tmm)(CO)*": "Ru to 2 Ru and 2 Si; C to 1 Ru (×2)", "Ru(CO)*": "Ru to 2 Ru and 2 Si", "tmm*": "C to 1 Ru (×2); C to 1 Si"}, "along_the_path": {"before": {"eV_against_the_top_on_the_structures_mesh": -1.4, "parting_Ru1–C2_Å": 2.22, "bonded": "Ru to 2 Ru and 2 Si; C to 1 Ru (×2); C to 1 Si"}, "top": {"eV_against_the_top_on_the_structures_mesh": 0.0, "parting_Ru1–C2_Å": 3.58, "bonded": "Ru to 2 Ru and 2 Si; C to 1 Ru and 1 Si; C to 1 Ru (×3)"}, "after": {"eV_against_the_top_on_the_structures_mesh": -0.1, "parting_Ru1–C2_Å": 4.2, "bonded": "Ru to 2 Ru and 2 Si; C to 1 Si; C to 1 Ru (×3)"}}, "at_the_top": {"bonds_to_the_slab_Å": {"Ru1–Si(s)": [2.28, 2.33], "Ru1–Ru(s)": [2.79, 2.81], "C2–Si(s)": [2.24], "C2–Ru(s)": [2.54], "C6–Ru(s)": [2.38], "C9–Ru(s)": [2.31], "C12–Ru(s)": [1.99]}, "own_bonds_Å": {"C2–C5": 1.47, "C5–C6": 1.46, "C5–C9": 1.43, "Ru1–C12": 1.99, "C12–O13": 1.19}, "bader_charge_e": -1.36, "bader_charges_e": {"Ru1": -0.42, "C2": -0.34, "C5": -0.05, "C6": -0.18, "C9": -0.16, "C12": 0.7, "O13": -1.09}, "work_function_eV": {"clean": 5.14, "with_it": 4.68}, "d_band_centre_of_the_bonded_atoms_when_clean_eV": -1.33, "largest_move_of_a_slab_atom_Å": 0.24, "wavenumbers_cm-1": "31i 74 94 111 134 146 176 200 222 263 293 357 372 409 434 472 552 616 666 704 813 836 862 939 986 1008 1024 1259 1307 1359 1425 1444 1736 2801 2997 3007 3046 3078 3093", "structure_Å": "Ru1 0.00 0.00 1.71; C2 3.33 -1.30 1.95; H3 2.33 -0.95 2.30; H4 3.55 -2.31 2.31; C5 4.38 -0.29 2.14; C6 5.77 -0.73 2.13; H7 5.90 -1.75 2.53; H8 6.47 -0.01 2.57; C9 3.99 1.08 2.15; H10 2.98 1.29 2.54; H11 4.74 1.80 2.48; C12 -1.49 1.30 1.95; O13 -1.79 1.57 3.08; Si(s) 0.97 1.30 0.04; Si(s) -0.93 -1.32 0.10; Ru(s) -1.73 1.33 -0.02; Ru(s) 1.83 -1.14 -0.09; Si(s) 4.21 -1.28 -0.10; Ru(s) 6.68 -1.14 -0.03; Ru(s) 3.50 1.29 -0.09"}}, "run_times": ["a search for a fragment's poses with the learned potential PET-MAD (77 atoms): 493 s on 16 vCPUs (AMD EPYC).", "a search for a step's saddles with the learned potential PET-MAD (77 atoms): 1,646 s on 16 vCPUs (AMD EPYC).", "rev-vdW-DF2 search for a saddle and its ends in our DFT code, with the learned potential PET-MAD choosing the steps (77 atoms): 679 s on 16 vCPUs (AMD EPYC).", "rev-vdW-DF2 relaxation of a slab in our DFT code (64 atoms): 22 s on 16 vCPUs (AMD EPYC).", "rev-vdW-DF2 single point on a slab in our DFT code, with a search for lower electronic states, 3 runs (64 to 77 atoms): 13 to 173 s each on 16 vCPUs (AMD EPYC).", "r²SCAN+rVV10 single point on a slab in our DFT code, with a search for lower electronic states, 2 runs (64 to 77 atoms): 79 to 265 s each on 16 vCPUs (AMD EPYC, Intel Xeon).", "optB88-vdW single point on a slab in our DFT code, with a search for lower electronic states, 2 runs (64 to 77 atoms): 22 to 30 s each on 16 vCPUs (AMD EPYC).", "RPBE single point on a slab in our DFT code, with a search for lower electronic states, 2 runs (64 to 77 atoms): 19 to 23 s each on 16 vCPUs (AMD EPYC).", "searches for saddles and their ends with a learned potential, and not DFT (77 atoms): 52 s on one shared H100.", "rev-vdW-DF2 force constants of an adsorbate by finite differences in our DFT code, 3 runs (77 atoms): 274 to 656 s each on 16 vCPUs (AMD EPYC, Intel Xeon)."]}